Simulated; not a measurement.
{"formula": "Sr2Ni2Zn", "space_group": "R-3m", "property": "electric field gradients and quadrupole couplings", "method": {"name": "r²SCAN+rVV10", "program": "our DFT code", "known_error": "In our tests on 74 crystals, 83 quadrupole couplings of various elements lay typically 10% from the measured ones, and within 25% four times in five, though small ones can be far off."}, "notes": ["The gradients are for atoms at rest. Vzz is the tensor's principal value of largest size. A coupling is the size of eQVzz/h, for the isotope's tabulated quadrupole moment Q (Stone, IAEA, INDC(NDS)-0833, 2021).", "The gradient at Ni is less sure than the known error says. In our repeats of gradients over 0.3 × 10²¹ V/m² that passed our other checks, our DFT code's and VASP's sizes differed by over a quarter at 17 of 48 sites of Ni and 12 of 44 of Ir, against 4% of all others."], "caution": "Some of these results are doubtful; see the notes after them.", "structure": {"cell": {"a": 4.146, "c": 26.903}, "sites": [["Sr", "6c", 0, 0, 0.4245], ["Ni", "6c", 0, 0, 0.3203], ["Zn", "3a", 0, 0, 0]], "relaxed_in": "r²SCAN+rVV10", "starting_structure": "a calculated one from the Alexandria database"}, "values": {"sites": {"Sr": {"Vzz_1e21_V_per_m2": -3.58, "asymmetry": 0.0, "isotope": "87Sr", "quadrupole_coupling_size_MHz": 26.4, "highest_NQR_line_MHz": 4.4}, "Ni": {"Vzz_1e21_V_per_m2": 4.15, "asymmetry": 0.0, "isotope": "61Ni", "quadrupole_coupling_size_MHz": 16.3, "highest_NQR_line_MHz": 8.13}, "Zn": {"Vzz_1e21_V_per_m2": 7.88, "asymmetry": 0.0, "Vzz_axis": "along c", "isotope": "67Zn", "quadrupole_coupling_size_MHz": 23.3, "highest_NQR_line_MHz": 6.98}}}, "ground_state": {"method": "r²SCAN+rVV10", "program": "our DFT code", "energy_above_hull_meV_per_atom": 7, "magnetic_order": "none"}, "notes_on_the_results": {"notes": ["At Sr and Ni, a coarser mesh of k-points may change the gradient by up to a quarter, or by 0.04 × 10²¹ V/m² where it is small."]}, "run_times": {"this_property": ["Our DFT code, r²SCAN+rVV10 single point with electric field gradients (5 atoms, 3,267 k-points): 14 s on 16 vCPUs (AMD EPYC).", "Our DFT code, r²SCAN+rVV10 single point with electric field gradients (5 atoms, 1,350 k-points): 37 s on 4 vCPUs (AMD EPYC).", "Together these used 6.2 vCPU-minutes."]}}